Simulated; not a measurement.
{"formula": "Tl2MoCl6", "space_group": "I4/mmm", "property": "electric field gradients and quadrupole couplings", "method": {"name": "r²SCAN+U+rVV10 (U = 2.7 eV on Mo)", "program": "dft", "known_error": "In our tests on 74 crystals, none a known magnet or with a U, 83 quadrupole couplings lay typically 10% from the measured ones, but small ones can be far off, and in four salts with nearly degenerate d orbitals Fe's Mössbauer splittings were mostly 1.6 to 3 times too large."}, "notes": ["The gradients are for atoms at rest. Vzz is the tensor's principal value of largest size. A coupling is the size of eQVzz/h, for the isotope's tabulated quadrupole moment Q (Stone, IAEA, INDC(NDS)-0833, 2021). A site's number counts its element's sites in the structure's order.", "Spin–orbit coupling is left out, which can move the gradients at and beside Tl. In our tests it moved some heavy elements' by next to nothing, and Bi's in Bi₂Se₃ by over half.", "We haven't compared a gradient at Tl with measurement, so the known error doesn't cover it.", "The gradients are those of the magnetic state, whose order, uneven filling of the orbitals or slight distortion can give a site a gradient or an asymmetry that the structure's symmetry forbids. Where it makes a site's atoms differ, the largest is given. An NQR line leaves out the hyperfine field of that order, which would split it.", "The remaining notes are on the crystal's structure and ground state.", "r²SCAN+U+rVV10 can choose the wrong magnetic order, or give one to a crystal that really has none.", "With a U, an order of the d orbitals can distort a crystal far more than it really does."], "caution": "The crystal's structure or ground state is in some doubt; see the notes after the results.", "values": {"sites": {"Tl": {"Vzz_1e21_V_per_m2": 3.05, "asymmetry": 0.0}, "Mo": {"Vzz_1e21_V_per_m2": -13.7, "asymmetry": 0.0, "isotope": "95Mo", "quadrupole_coupling_size_MHz": 7.27, "highest_NQR_line_MHz": 2.18}, "Cl1": {"Vzz_1e21_V_per_m2": 10.2, "asymmetry": 0.0, "Vzz_axis": "along c (towards a neighbouring Mo)", "isotope": "35Cl", "quadrupole_coupling_size_MHz": 20.1, "highest_NQR_line_MHz": 10.0}, "Cl2": {"Vzz_1e21_V_per_m2": 9.32, "asymmetry": 0.61, "Vzz_axis": "at right angles to c (towards a neighbouring Mo)", "isotope": "35Cl", "quadrupole_coupling_size_MHz": 18.4, "highest_NQR_line_MHz": 9.76}}}, "structure": {"cell": {"a": 6.79, "c": 10.158}, "sites": [["Tl", "4d", 0, 0.5, 0.25], ["Mo", "2a", 0, 0, 0], ["Cl", "4e", 0, 0, 0.2392], ["Cl", "8h", 0.247, 0.247, 0]], "relaxed_in": "r²SCAN+U+rVV10 (U = 2.7 eV on Mo)", "starting_structure": "a calculated one from the Materials Project"}, "ground_state": {"method": "r²SCAN+U+rVV10", "program": "dft", "energy_above_hull_meV_per_atom": 0, "magnetic_order": "antiferromagnetic"}, "notes_on_the_results": {"notes": ["By Löwdin's projections, Cl1's p orbital along the axis of Vzz holds 1.70 electrons, and the two across it 1.86 each on average; Cl2's p orbital along the axis of Vzz holds 1.69 electrons, and the two across it 1.84 each on average. These counts move charge from anions to cations, so they compare only between sites with like neighbours, and to about 0.03 electron. In our tests an imbalance of under 0.2 electron followed the gradient poorly.", "The remaining notes are on the crystal's structure and ground state.", "The crystal's relaxation began in space group Fm-3m with 9 atoms in the primitive cell, and didn't keep that symmetry.", "The electrons with a U may settle in several states, and this is the lowest that a search found in this cell.", "The gap in r²SCAN+U+rVV10 may be too narrow, but a U on Mo or W can also open a gap in a crystal that is really a metal."]}, "run_times": {"this_property": ["r²SCAN+U+rVV10 single point with electric field gradients (18 atoms, 90 k-points, spin-polarised): 23 s on 16 vCPUs (AMD EPYC).", "r²SCAN+U+rVV10 single point (18 atoms, 90 k-points, spin-polarised): 28 s on 16 vCPUs (AMD EPYC).", "Together these used 14 vCPU-minutes."]}}